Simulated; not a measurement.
{"formula": "CaLaY2", "space_group": "R-3m", "property": "orbital make-up of the electronic states", "method": {"name": "r²SCAN, with Löwdin's projections of the states", "program": "our DFT code", "known_error": "In our tests on 61 crystals, our DFT code and VASP agreed within 0.05 eV on a centre and 1 point on a share nine times in ten, but another choice of orbitals often changes a share by 10 to 60% of itself, and typically moves a centre by 0.1 eV, or by 0.3 for an early metal's d and 0.7 for a metal's p."}, "notes": ["Our DFT code projects the states on free atoms' orbitals, made orthogonal by Löwdin's method, and our own script averages over energy, so counts and shares are approximate.", "A shell's centre is the mean energy of the middle 80% of its filled states, over all its element's atoms, and its marks are the means around their 10% and 90% points. Its count includes its share of the bonds, so a formally empty shell has one too.", "Energies are from the Fermi level, and states are counted down to −12 eV, or −17 for La 5d and Y 4d. A shell may have gaps between its marks, so its centre is a mean and needn't be a level. Weight in a distant band can pull a mark far out, and the centre too.", "Densities of states are of both spins, and are converged to about 5%, except beside narrow peaks and in dips. Those at the Fermi level are averaged over about 0.1 eV, so beside a steep edge they take in its tail.", "The rest of the states lies in shells that aren't named, such as most elements' outer s, or in no orbital, as between the atoms. Most metals' empty p shells aren't projected on, so their neighbours' counts and shares take in part of that weight.", "The empty d shell of Ca is projected on for the shares, and not for the counts.", "The d shells of Ca, La and Y are wide enough to take in part of the neighbours' states, so their weight in the filled states and at the Fermi level can be too high.", "The f shell of La is empty in the free atom, so its count is mixed in from other states, and its weight in the filled states and at the Fermi level depends much on the projection."], "caution": "The crystal's structure or ground state is in some doubt; see the notes after the results.", "values": {"filled_shells": {"La 5d": {"electrons_per_atom": 2.5, "centre_eV": -0.94, "lower_mark_eV": -1.9, "upper_mark_eV": -0.2}, "La 4f": {"electrons_per_atom": 0.1, "centre_eV": -0.52, "lower_mark_eV": -1.3, "upper_mark_eV": -0.1}, "Y 4d": {"electrons_per_atom": 2.0, "centre_eV": -0.8, "lower_mark_eV": -1.8, "upper_mark_eV": -0.2}}, "states_at_the_fermi_level_per_eV_per_atom": 1.31, "mean_states_per_eV_per_atom_in_ranges_from_the_fermi_level": {"−1.5 to 0 eV": 1.21, "−0.3 to 0 eV": 1.32, "0 to 0.3 eV": 1.29, "0 to 1.5 eV": 1.58}, "shares_at_the_fermi_level_percent": {"Y 4d": 53, "La 5d": 19, "Ca 3d": 11, "La 4f": 3, "the rest": 14}, "states_at_the_fermi_level_per_eV_per_atom_of_its_element": {"Ca 3d": 0.58, "La 5d": 1.02, "La 4f": 0.15, "Y 4d": 1.38}}, "structure": {"cell": {"a": 3.697, "c": 36.749}, "sites": [["Ca", "3a", 0, 0, 0], ["La", "3b", 0, 0, 0.5], ["Y", "6c", 0, 0, 0.2468]], "relaxed_in": "r²SCAN", "starting_structure": "a calculated one from the Alexandria database"}, "ground_state": {"method": "r²SCAN", "program": "our DFT code", "energy_above_hull_meV_per_atom": 84, "magnetic_order": "ferromagnetic", "kind_of_order_is_decided_in_this_method": false}, "notes_on_the_results": {"notes": ["Within 1.5 eV of the Fermi level the density of states, per eV and atom and averaged over about 0.1 eV, is highest (1.93) at +1.00 eV. Within 1.5 eV of the Fermi level it is lowest (0.98) at the lower end of that range.", "The remaining notes are on the crystal's structure and ground state.", "The magnetic order is undecided, since a rougher run with opposed spins, which are slight within the atomic spheres, ended near or below parallel spins and wasn't followed up. DFT often gives a metal weak moments that the real one lacks, so this one's may not be real."]}, "run_times": {"this_property": ["Our DFT code, r²SCAN single point with density of states, 4 runs (4 atoms, 11×11×11 k-mesh, 21×21×21 k-mesh for the density of states, spin-polarised): 50 to 99 s each on 16 vCPUs, summing to 4.8 min.", "Of these, the runs added for the analysis of the shells (methods run: r²SCAN) used 48 vCPU-minutes.", "Of these, the runs added for the analysis of the Fermi level (methods run: r²SCAN) used 28 vCPU-minutes.", "A calculation may also rest on runs that weren't added for it."]}}